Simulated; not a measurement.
{"formula": "SrAgBiF6", "space_group": "P4_2nm", "property": "electric field gradients and quadrupole couplings", "method": {"name": "r²SCAN", "program": "dft", "known_error": "In our tests on 74 crystals, 83 quadrupole couplings of various elements lay typically 10% from the measured ones, and within 25% four times in five, though small ones can be far off."}, "notes": ["The gradients are for atoms at rest. Vzz is the tensor's principal value of largest size. A coupling is the size of eQVzz/h, for the isotope's tabulated quadrupole moment Q (Stone, IAEA, INDC(NDS)-0833, 2021, and for Bi arXiv:2503.19488). A site's number counts its element's sites in the structure's order. The gradients are calculated with harder PAW data than usual, which can change the gradients at elements other than Bi by about a tenth.", "Spin–orbit coupling is left out, which can move the gradients at and beside Bi. In our tests it moved some heavy elements' by next to nothing, and Bi's in Bi₂Se₃ by over half.", "The remaining notes are on the crystal's structure and ground state.", "r²SCAN puts Cu's and Ag's filled d levels too high, so such a compound's gap is typically 1 to 2 eV too narrow, and can close.", "With spin–orbit coupling a gap in r²SCAN is usually too narrow, so it needn't be nearer the real one than the gap without."], "structure": {"cell": {"a": 5.406, "c": 11.425}, "sites": [["Ag", "2a", 0, 0, 0], ["Sr", "2a", 0, 0, 0.3338], ["Bi", "2a", 0, 0, 0.664], ["F", "4c", 0.1889, 0.1889, 0.5061], ["F", "4c", 0.1871, 0.1871, 0.8155], ["F", "4c", 0.2047, 0.2047, 0.1731]], "relaxed_in": "r²SCAN", "starting_structure": "a calculated one from the Alexandria database"}, "values": {"sites": {"Ag": {"Vzz_1e21_V_per_m2": 6.1, "asymmetry": 0.78}, "Sr": {"Vzz_1e21_V_per_m2": 5.39, "asymmetry": 0.6, "isotope": "87Sr", "quadrupole_coupling_size_MHz": 39.8, "highest_NQR_line_MHz": 6.43}, "Bi": {"Vzz_1e21_V_per_m2": 11.6, "asymmetry": 0.6, "Vzz_axis": "at right angles to c", "isotope": "209Bi", "quadrupole_coupling_size_MHz": 118, "highest_NQR_line_MHz": 19.1}, "F1": {"Vzz_1e21_V_per_m2": 4.77, "asymmetry": 0.66}, "F2": {"Vzz_1e21_V_per_m2": 5.02, "asymmetry": 0.55}, "F3": {"Vzz_1e21_V_per_m2": 4.85, "asymmetry": 0.5}}}, "ground_state": {"method": "r²SCAN", "program": "dft", "energy_above_hull_meV_per_atom": 107, "magnetic_order": "none"}, "notes_on_the_results": {"notes": ["By Löwdin's projections, Bi's p orbital along the axis of Vzz holds 0.39 electrons, and the two across it 0.42 each on average. These counts move charge from anions to cations, so they compare only between sites with like neighbours, and to about 0.03 electron. In our tests an imbalance of under 0.2 electron followed the gradient poorly."]}, "run_times": {"this_property": ["r²SCAN single point with electric field gradients (18 atoms, 128 k-points, 800 eV cutoff): 61 s on 4 vCPUs (AMD EPYC).", "r²SCAN single point (18 atoms, 128 k-points): 35 s on 4 vCPUs (AMD EPYC).", "Together these used 6.4 vCPU-minutes."]}}